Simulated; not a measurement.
{"material": "Hf0.5Zr0.5O2 with Y on 3.12% of the cation sites, Gd on 3.12% of the cation sites and compensating vacancies on 1.56% of the O sites, stress-free", "series": ["Hf0.5Zr0.5O2 with 1 X on cation sites, 1 Gd on cation sites and 1 anion vacancy, in a cell of 32 formula units, stress-free: the element X changes", "Fluorite oxides with 1 Y on cation sites, 1 Gd on cation sites and 1 anion vacancy, in a cell of 32 formula units, stress-free: the host changes", "Hf0.5Zr0.5O2 with 1 Y on cation sites, 1 X on cation sites and 1 anion vacancy, in a cell of 32 formula units, stress-free: the element X changes", "Hf0.5Zr0.5O2 with n Y on cation sites, n Gd on cation sites and n anion vacancies, in a cell of 32 formula units, stress-free: the number n changes"], "method": "Plane-wave PAW DFT in our DFT code, with static nuclei, in a neutral periodic cell of 32 formula units, Hf15Zr15YGdO63. Structures were searched with the learned potential PET-MAD, which also proposed the steps, and relaxed on r²SCAN+rVV10's forces at the k-point (¼, ¼, ¼). Values in r²SCAN, PBEsol and LDA are each relaxed again in that functional, on its own lattice, and HSE06's are single points on the r²SCAN+rVV10 structures. Energies, gaps and charges are taken on four k-points that include Γ, after a search for lower electronic states, which also tries spin in the main method, and in the others if the gap is narrow. A gap is between the last filled and the first empty level there, a defect's included. The smooth cutoff is centred at 570 eV, or 510 eV in HSE06. The cell's edges are free and its angles held. The polar phase's long axis is a, its polar and spacer layers alternate along b, and its polar axis is c. Space groups are those of the pure oxides. The starting state was tested for a plateau by relaxing its atoms further, towards 0.001 eV/Å, and then its cell if they moved, and any fall of over 0.5 meV per formula unit was kept. The reversed states and any minimum on a route weren't tested so. The cations are in one fixed quasi-random arrangement. The 4f shell of Gd is held in the core. Coordinations are Hoppe's effective ones, with their weighted bond lengths. The dopants' and vacancies' sites aren't searched again in the reversed state, so it can differ in energy. Uniform reversal is a climbing elastic band on which the rows of anions along c are held in step, as is the ions' net shift along a and b. The atoms are otherwise free. A barrier is its top over the starting state. That top wasn't tested for a second unstable direction, so a lower way may lie beside it. The polarisation is half the charge that a reversal moves along c, by Berry phases. Those phases, and the images' and the reversed state's energies, are at (¼, ¼, ¼). The steepest slope is the field along c at which the band's own path would run downhill throughout. Nothing is relaxed in a field, so it only estimates the intrinsic coercive field. Real films switch by nuclei and moving walls, at lower fields. The free path holds no atoms, and its barrier depends on the cell's size. It was searched with PET-MAD, on which its way between the saddles rests. The other methods have only the saddle that is highest in the main one.", "known_errors": ["The checks against measurements give mean differences, for r²SCAN+rVV10 unless another method is named. Our marks were set beforehand. A value's is in brackets, and changes between compositions or stresses have to be within 50% of their size, with 80% going the right way.", "The polarisation by the tetragonal route, against spontaneous ones inferred from Y-doped HfO2 films: 12% off on 3 values (mark 20%). This met our marks.", "That polarisation, against √3 times the remanent one of (111) HfO2 films with Ce, Y or Zr: 2.1 times as large on 5 values (mark 20%); the changes are 46% off; 2 of 2 go the right way. This missed our marks. A remanent value counts only the part of a film that is polar and switches.", "The steepest slope of a uniform reversal's energy against its polarisation, on the route where it's least, against the coercive fields along c of (111) HfO2 films with Ce, Y or Zr: 7.7 times as large on 5 values (mark 50%). This missed our marks. Films switch by nuclei and moving walls.", "Barriers have no measured values. Other dopants weren't checked, nor the effects of vacancies or strain.", "VASP's r²SCAN+rVV10 differs by 4% on 22 barriers (of 74 meV per formula unit on average).", "In undoped crystals, on 24 barriers (of 106 meV per formula unit on average), the differences from the RPA are 5% for r²SCAN+rVV10, 7% for r²SCAN, 5% for PBEsol, 9% for LDA and 12% for HSE06.", "The free path is searched twice, the second time harder, and the lower sound one is kept. ", "Our DFT code warns that the Berry phases' mesh is coarse, but 2×2×4 k-points changed 15 polarisations by 0.3% at most.", "Another quasi-random arrangement of the dopants changed 48 uniform barriers by 11% on average, and 37 meV per formula unit at most."], "starting_state": {"r²SCAN+rVV10": {"a_b_c_A": [5.266, 5.055, 5.092], "volume_per_cation_site_A3": 33.88, "by_element": {"Y": {"coordination": 6.7, "bond_A": 2.266, "bader_charge_e": 2.25}, "Hf": {"coordination": 6.7, "bond_A": 2.131, "bader_charge_e": 2.73}, "Zr": {"coordination": 6.6, "bond_A": 2.142, "bader_charge_e": 2.69}, "Gd": {"coordination": 6.1, "bond_A": 2.291, "bader_charge_e": 2.18}, "O": {"coordination": 3.4, "bond_A": 2.14, "bader_charge_e": -1.36}}, "mean_anion_shifts_from_fluorite_A": {"tetragonal_along_a": 0.346, "polar_along_c": 0.274, "antipolar_along_c": 0.271}}, "gap_eV": {"r²SCAN+rVV10": 3.77, "HSE06": 4.86}}, "uniform_reversal": {"by the tetragonal structure": {"motion": "The threefold oxygens go back through their fluorite sites, and the same layers end polar.", "barrier_meV_per_formula_unit": {"r²SCAN+rVV10": 49.6, "r²SCAN": 49.9, "PBEsol": 46.5, "LDA": 41.1, "HSE06": 47.5}, "polarisation_uC_per_cm2": {"r²SCAN+rVV10": 48.8, "r²SCAN": 47.0, "PBEsol": 49.3, "LDA": 51.1}, "steepest_slope_as_a_field_there_and_back_MV_per_cm": {"r²SCAN+rVV10": [11.0, 8.4], "r²SCAN": [11.9, 8.3], "PBEsol": [10.6, 8.2], "LDA": [9.7, 7.8]}, "reversed_state's_energy_meV_per_formula_unit": {"r²SCAN+rVV10": 19.6, "r²SCAN": 19.1, "PBEsol": 17.6, "LDA": 17.5}, "r²SCAN+rVV10": {"tetragonal_minimum": "yes", "anions'_mean_travel_against_the_cations_A": 0.535, "effective_charge_of_an_anion_over_that_travel_e": -1.96, "images": {"charge_switched_uC_per_cm2": [0.0, 6.1, 12.3, 19.2, 27.3, 35.0, 43.4, 54.0, 63.0, 70.5, 81.6, 90.5, 97.6], "energy_meV_per_formula_unit": [0.0, 6.2, 20.1, 33.3, 38.7, 35.0, 30.3, 36.6, 45.8, 49.5, 41.5, 26.4, 19.6], "largest_force_left_eV_per_A": 0.06}}, "top": {"r²SCAN+rVV10": {"a_b_c_A": [5.222, 5.091, 5.097], "volume_per_cation_site_A3": 33.88, "by_element": {"Y": {"coordination": 7.1, "bond_A": 2.278, "bader_charge_e": 2.25}, "Hf": {"coordination": 6.3, "bond_A": 2.123, "bader_charge_e": 2.73}, "Zr": {"coordination": 6.4, "bond_A": 2.143, "bader_charge_e": 2.69}, "Gd": {"coordination": 6.6, "bond_A": 2.296, "bader_charge_e": 2.2}, "O": {"coordination": 3.3, "bond_A": 2.141, "bader_charge_e": -1.36}}, "mean_anion_shifts_from_fluorite_A": {"tetragonal_along_a": 0.281, "polar_along_c": -0.106, "antipolar_along_c": -0.085}}, "gap_eV": {"r²SCAN+rVV10": 4.15, "HSE06": 5.26}}}, "with the layers changing roles": {"motion": "The spacer layers turn polar as the polar ones turn into spacers. Halfway is the Pbcn structure, or the tetragonal one where the antipolar shift vanishes.", "barrier_meV_per_formula_unit": {"r²SCAN+rVV10": 48.7, "r²SCAN": 48.1, "PBEsol": 46.0, "LDA": 42.4, "HSE06": 46.2}, "polarisation_uC_per_cm2": {"r²SCAN+rVV10": 48.5, "r²SCAN": 46.4, "PBEsol": 48.9, "LDA": 51.0}, "steepest_slope_as_a_field_there_and_back_MV_per_cm": {"r²SCAN": [10.7, 8.3], "LDA": [9.7, 7.5]}, "reversed_state's_energy_meV_per_formula_unit": {"r²SCAN+rVV10": 17.1, "r²SCAN": 15.9, "PBEsol": 16.8, "LDA": 18.2}, "no_field": "In r²SCAN+rVV10 and PBEsol the band takes another way, or is too irregular for one.", "antipolar_shift_near_halfway_A": {"r²SCAN+rVV10": 0.03, "r²SCAN": 0.03, "PBEsol": 0.02, "LDA": 0.02}, "r²SCAN+rVV10": {"anions'_mean_travel_against_the_cations_A": 0.532, "effective_charge_of_an_anion_over_that_travel_e": -1.96, "images": {"charge_switched_uC_per_cm2": [0.0, 3.2, 0.4, 0.4, 2.5, 6.4, 10.3, 20.7, 30.8, 53.4, 68.6, 87.4, 97.0], "energy_meV_per_formula_unit": [0.0, 1.4, 0.1, 0.0, 1.0, 6.0, 14.0, 35.5, 42.9, 39.8, 48.7, 28.1, 17.1], "largest_force_left_eV_per_A": 0.08}}, "top": {"r²SCAN+rVV10": {"a_b_c_A": [5.223, 5.092, 5.094], "volume_per_cation_site_A3": 33.87, "by_element": {"Y": {"coordination": 7.5, "bond_A": 2.292, "bader_charge_e": 2.25}, "Hf": {"coordination": 6.3, "bond_A": 2.125, "bader_charge_e": 2.73}, "Zr": {"coordination": 6.4, "bond_A": 2.142, "bader_charge_e": 2.69}, "Gd": {"coordination": 6.3, "bond_A": 2.291, "bader_charge_e": 2.19}, "O": {"coordination": 3.3, "bond_A": 2.14, "bader_charge_e": -1.36}}, "mean_anion_shifts_from_fluorite_A": {"tetragonal_along_a": 0.281, "polar_along_c": -0.094, "antipolar_along_c": 0.095}}, "gap_eV": {"r²SCAN+rVV10": 4.06, "HSE06": 5.17}}}, "across the cation planes": {"motion": "The threefold oxygens go on through a plane of cations, by the Pbcm structure. That moves charge the opposite way to the other two routes.", "barrier_meV_per_formula_unit": {"r²SCAN+rVV10": 144.0, "r²SCAN": 155.4, "PBEsol": 146.3, "LDA": 143.8, "HSE06": 173.7}, "polarisation_uC_per_cm2": {"r²SCAN+rVV10": 66.1, "r²SCAN": 67.5, "PBEsol": 66.2, "LDA": 66.2}, "steepest_slope_as_a_field_there_and_back_MV_per_cm": {"r²SCAN+rVV10": [16.9, 15.9], "r²SCAN": [17.7, 17.0], "PBEsol": [17.4, 16.6], "LDA": [17.7, 16.7]}, "reversed_state's_energy_meV_per_formula_unit": {"r²SCAN+rVV10": 3.4, "r²SCAN": 3.6, "PBEsol": 3.2, "LDA": 2.9}, "r²SCAN+rVV10": {"anions'_mean_travel_against_the_cations_A": 0.702, "effective_charge_of_an_anion_over_that_travel_e": -2.02, "images": {"charge_switched_uC_per_cm2": [0.0, 7.5, 17.2, 30.5, 47.5, 66.2, 84.7, 100.8, 114.2, 124.5, 132.3], "energy_meV_per_formula_unit": [0.0, 8.3, 39.9, 83.6, 125.9, 143.9, 126.9, 84.8, 39.9, 11.8, 3.4], "largest_force_left_eV_per_A": 0.07}}, "top": {"r²SCAN+rVV10": {"a_b_c_A": [5.297, 5.002, 5.006], "volume_per_cation_site_A3": 33.16, "by_element": {"Y": {"coordination": 6.6, "bond_A": 2.276, "bader_charge_e": 2.24}, "Hf": {"coordination": 6.2, "bond_A": 2.112, "bader_charge_e": 2.71}, "Zr": {"coordination": 6.1, "bond_A": 2.126, "bader_charge_e": 2.67}, "Gd": {"coordination": 6.1, "bond_A": 2.319, "bader_charge_e": 2.19}, "O": {"coordination": 3.1, "bond_A": 2.113, "bader_charge_e": -1.35}}, "mean_anion_shifts_from_fluorite_A": {"tetragonal_along_a": 0.355, "polar_along_c": 0.616, "antipolar_along_c": 0.616}}, "gap_eV": {"r²SCAN+rVV10": 3.84, "HSE06": 4.87}}}}, "easiest_uniform_route": {"r²SCAN+rVV10": "with the layers changing roles or by the tetragonal structure (within 2 meV)", "r²SCAN": "with the layers changing roles or by the tetragonal structure (within 2 meV)", "LDA": "by the tetragonal structure or with the layers changing roles (within 2 meV)", "HSE06": "with the layers changing roles or by the tetragonal structure (within 2 meV)"}, "lowest_free_path_found": {"search": "PET-MAD relaxed 14 paths, towards 3 reversed states. The one that was kept, by its r²SCAN+rVV10 top, began as the route with the layers changing roles, taken as a moving front. It has 2 high summits in PET-MAD, of which r²SCAN+rVV10 refined 1.", "barrier_meV_per_formula_unit": {"r²SCAN+rVV10": 42.5, "r²SCAN": 42.1, "PBEsol": 40.2, "LDA": 36.6, "HSE06": 40.1}, "r²SCAN+rVV10": {"barrier_eV_per_cell": 1.36, "barrier_over_the_lowest_uniform_one": 0.87, "rows_of_oxygen_at_the_top": {"under a fifth of the way": 1, "on their way": 9, "over four fifths of the way": 6}}, "top": {"r²SCAN+rVV10": {"a_b_c_A": [5.223, 5.092, 5.097], "volume_per_cation_site_A3": 33.9, "by_element": {"Y": {"coordination": 7.6, "bond_A": 2.302, "bader_charge_e": 2.26}, "Hf": {"coordination": 6.3, "bond_A": 2.123, "bader_charge_e": 2.73}, "Zr": {"coordination": 6.5, "bond_A": 2.143, "bader_charge_e": 2.69}, "Gd": {"coordination": 6.2, "bond_A": 2.302, "bader_charge_e": 2.19}, "O": {"coordination": 3.3, "bond_A": 2.14, "bader_charge_e": -1.36}}, "mean_anion_shifts_from_fluorite_A": {"tetragonal_along_a": 0.286, "polar_along_c": -0.094, "antipolar_along_c": 0.106}}, "gap_eV": {"r²SCAN+rVV10": 4.17, "HSE06": 5.28}}}, "changes": {"from": "Hf0.5Zr0.5O2, stress-free", "the barrier to uniform reversal by the tetragonal structure, in meV per formula unit": {"r²SCAN+rVV10": -12.6, "r²SCAN": -11.2, "PBEsol": -12.7, "LDA": -15.8, "HSE06": -11.9, "methods_agree_on_the_sign": "yes"}, "the barrier to uniform reversal with the layers changing roles, in meV per formula unit": "Not compared, as the two cases' bands pass by different structures halfway.", "the barrier to uniform reversal across the cation planes, in meV per formula unit": {"r²SCAN+rVV10": -4.2, "r²SCAN": -6.4, "PBEsol": -6.1, "LDA": -4.5, "HSE06": -7.8, "methods_agree_on_the_sign": "yes"}, "the barrier on the lowest free path found, in meV per formula unit": {"methods_agree_on_the_sign": "yes", "note": "The two paths lead to different reversed states, by different routes, which the methods can rank differently."}, "the polarisation that reverses by the tetragonal structure, in μC/cm²": {"r²SCAN+rVV10": -5.0, "r²SCAN": -5.0, "PBEsol": -5.2, "LDA": -5.6, "methods_agree_on_the_sign": "yes"}, "the polarisation that reverses across the cation planes, in μC/cm²": {"r²SCAN+rVV10": -1.2, "r²SCAN": -1.0, "PBEsol": -0.8, "LDA": -0.5, "methods_agree_on_the_sign": "yes"}}, "r²SCAN+rVV10_structure_at_the_top_with_the_layers_changing_roles": {"cell_A": [[10.446, 0.0, 0.0], [0.0, 10.185, 0.0], [0.0, 0.0, 10.188]], "fractional_positions": {"Y": "0.9993 0.9945 0.0253", "Hf": "0.0077 0.9957 0.5260; 0.9981 0.2555 0.7736; 0.0124 0.4905 0.5242; 0.9876 0.7516 0.2749; 0.2628 0.2551 0.5257; 0.2619 0.7554 0.5270; 0.5020 0.2467 0.2797; 0.4938 0.2610 0.7824; 0.5080 0.5195 0.0119; 0.5091 0.4961 0.5251; 0.4948 0.7570 0.2778; 0.7472 0.9927 0.7753; 0.7575 0.2459 0.0146; 0.7605 0.2530 0.5269; 0.7568 0.7520 0.0175", "Zr": "0.9909 0.2503 0.2763; 0.0019 0.5019 0.0205; 0.9959 0.7504 0.7696; 0.2385 0.9961 0.2825; 0.2448 0.9944 0.7736; 0.2354 0.2337 0.0076; 0.2454 0.5017 0.7762; 0.2534 0.7592 0.0310; 0.5011 0.0116 0.0267; 0.5115 0.9988 0.5291; 0.4921 0.7610 0.7773; 0.7435 0.0026 0.2718; 0.7353 0.5012 0.2707; 0.7490 0.4969 0.7708; 0.7585 0.7528 0.5219", "Gd": "0.2421 0.5031 0.2741", "O": "0.1525 0.1136 0.1388; 0.0846 0.1078 0.3793; 0.1689 0.1110 0.6261; 0.1073 0.1260 0.8829; 0.1015 0.3631 0.1413; 0.1403 0.3590 0.4069; 0.1102 0.3683 0.6514; 0.1435 0.3731 0.8943; 0.1499 0.6138 0.1133; 0.0832 0.6140 0.3816; 0.1651 0.6135 0.6273; 0.0914 0.6104 0.8710; 0.1079 0.8594 0.1565; 0.1467 0.8679 0.4057; 0.1067 0.8700 0.6494; 0.1458 0.8665 0.8943; 0.3981 0.1705 0.1248; 0.3413 0.1408 0.3801; 0.4210 0.1436 0.6328; 0.3515 0.1325 0.8783; 0.4000 0.3818 0.3917; 0.3594 0.3860 0.6483; 0.3904 0.3832 0.9127; 0.4014 0.6354 0.1348; 0.3450 0.6534 0.3848; 0.4162 0.6385 0.6331; 0.3499 0.6366 0.8859; 0.3526 0.8936 0.1480; 0.3988 0.8901 0.3996; 0.3591 0.8836 0.6504; 0.3944 0.8860 0.9012; 0.6444 0.1354 0.1406; 0.5932 0.1093 0.3842; 0.6716 0.1069 0.6288; 0.6017 0.1292 0.8863; 0.5605 0.3938 0.1545; 0.6489 0.3628 0.3940; 0.6069 0.3621 0.6453; 0.6430 0.3802 0.8991; 0.6509 0.6287 0.1315; 0.5853 0.6115 0.3800; 0.6653 0.6044 0.6236; 0.6046 0.6307 0.8793; 0.5949 0.8865 0.1513; 0.6472 0.8654 0.3954; 0.6093 0.8651 0.6500; 0.6413 0.8817 0.9039; 0.8900 0.1392 0.1399; 0.8392 0.1374 0.3863; 0.9194 0.1410 0.6303; 0.8503 0.1270 0.8821; 0.8350 0.3842 0.1422; 0.8951 0.3855 0.3982; 0.8608 0.3810 0.6497; 0.8949 0.3702 0.8991; 0.9038 0.6374 0.1295; 0.8322 0.6424 0.3721; 0.9125 0.6356 0.6255; 0.8479 0.6233 0.8865; 0.8452 0.8758 0.1510; 0.8978 0.8832 0.3991; 0.8572 0.8846 0.6457; 0.8862 0.8669 0.8915"}}, "run_times": ["tighter r²SCAN+rVV10 relaxations of the phases in our DFT code, 12 runs (95 atoms): 47 to 167 s each on 8 vCPUs (AMD EPYC, Intel Xeon).", "one route's r²SCAN+rVV10 relaxations and elastic bands in our DFT code, with starts and steps from PET-MAD, 3 runs (95 atoms): 1,579 to 2,125 s each on 8 vCPUs (AMD EPYC, Intel Xeon).", "a search for paths with PET-MAD, and its r²SCAN+rVV10 saddles in our DFT code, 2 runs (95 atoms): 1,513 to 1,987 s each on 16 vCPUs (AMD EPYC, Intel Xeon).", "r²SCAN+rVV10 single points in our DFT code, with a search for lower electronic states and Bader charges (95 atoms): 2,389 s on 8 vCPUs (Intel Xeon).", "the phases, bands and saddle relaxed again in r²SCAN, in our DFT code, with steps from PET-MAD (95 atoms): 1,813 s on 8 vCPUs (AMD EPYC).", "tighter r²SCAN relaxations of the phases in our DFT code (95 atoms): 697 s on 8 vCPUs (Intel Xeon).", "r²SCAN single points in our DFT code, with a search for lower electronic states (95 atoms): 896 s on 8 vCPUs (AMD EPYC).", "the phases, bands and saddle relaxed again in PBEsol, in our DFT code, with steps from PET-MAD (95 atoms): 2,417 s on 8 vCPUs (Intel Xeon).", "tighter PBEsol relaxations of the phases in our DFT code (95 atoms): 418 s on 8 vCPUs (Intel Xeon).", "PBEsol single points in our DFT code, with a search for lower electronic states (95 atoms): 1,358 s on 8 vCPUs (Intel Xeon).", "the phases, bands and saddle relaxed again in LDA, in our DFT code, with steps from PET-MAD (95 atoms): 2,087 s on 8 vCPUs (Intel Xeon).", "tighter LDA relaxations of the phases in our DFT code (95 atoms): 489 s on 8 vCPUs (Intel Xeon).", "LDA single points in our DFT code, with a search for lower electronic states (95 atoms): 335 s on 8 vCPUs (AMD EPYC).", "HSE06 single points in our DFT code, with a search for lower electronic states (95 atoms): 1,863 s on 16 vCPUs (AMD EPYC).", "r²SCAN+rVV10 single points in our DFT code, with a search for lower electronic states and Berry phases (95 atoms): 3,749 s on 8 vCPUs (AMD EPYC 9755).", "r²SCAN single points in our DFT code, with a search for lower electronic states and Berry phases (95 atoms): 1,689 s on 8 vCPUs (AMD EPYC).", "PBEsol single points in our DFT code, with a search for lower electronic states and Berry phases (95 atoms): 1,832 s on 8 vCPUs (Intel Xeon).", "LDA single points in our DFT code, with a search for lower electronic states and Berry phases (95 atoms): 5,196 s on 8 vCPUs (Intel Xeon).", "r²SCAN+rVV10 single points in our DFT code, with a search for lower electronic states, 2 runs (95 atoms): 282 to 339 s each on 8 vCPUs (Intel Xeon)."]}